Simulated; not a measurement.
{"formula": "BaMgO2", "space_group": "Cmcm", "property": "point defect", "of": {"defect": "interstitial O"}, "method": {"name": "HSE06 supercell at one k-point, with the atoms held where r²SCAN left them after a search in PBEsol, and corrected for its size", "program": "VASP 6.6.1, with our DFT code for the band gap and the permittivities, and pydefect 0.10.1 for the correction"}, "notes": ["Charges from 0 to −2 were calculated, in a supercell of 48 atoms whose images lie 10.0 Å apart. There, at one mean-value k-point, away from Γ, VASP relaxed nine defect structures with PBEsol, and then, with r²SCAN, the best at each charge that the defect held. A relaxation stops, often at its first step in the second functional, once it is predicted to gain under 4 meV more in the first or 8 meV in the second, and that gain is counted. One that runs out of steps may have up to 50 meV left. The size correction (after Kumagai and Oba) uses a static permittivity of 13 to 21 by axis.", "Each charge's spin was chosen at a k-point that splits degenerate levels, and in PBEsol unless another came close there, so a higher one may be the true one. Only its likeliest places were calculated, so a lower one may have been missed. Only the nearest neighbours are listed, so longer bonds may be left out.", "The remaining notes are on the crystal's structure and ground state.", "The gap in r²SCAN is typically 20 to 30% too narrow, by our tests."], "caution": "Some of these results are doubtful; see the notes after them.", "values": {"host_band_gap_eV": 4.68, "stable_charges": [0, -1, -2], "further_charges_may_be_stable": true, "transition_levels": [{"charges": "0/-1", "above_valence_band_eV": 2.95, "below_conduction_band_eV": 1.74}, {"charges": "-1/-2", "above_valence_band_eV": 3.24, "below_conduction_band_eV": 1.45}]}, "structure": {"cell": {"a": 3.484, "b": 12.075, "c": 5.985}, "sites": [["Ba", "4c", 0, 0.3717, 0.25], ["Mg", "4c", 0, 0.1039, 0.25], ["O", "4a", 0, 0, 0], ["O", "4c", 0, 0.6887, 0.25]], "relaxed_in": "r²SCAN", "starting_structure": "a calculated one from the Open Quantum Materials Database"}, "ground_state": {"method": "r²SCAN", "program": "our DFT code", "energy_above_hull_meV_per_atom": 72, "magnetic_order": "none"}, "notes_on_the_results": {"notes": ["VASP then ran HSE06 on three of the defect's structures and on the perfect cell, with the atoms held. Those are the states that were stable in r²SCAN or might become so, and the hybrid hasn't tested any other charge. The valence-band top is the perfect cell's highest level, moved by r²SCAN's step from its k-point to the true top, and the gap of 4.7 eV is HSE06's by our DFT code.", "As the Fermi level rises through the gap, the defect's charge goes from 0 to −1, then −2. (0/−1) lies 2.95 eV above the valence-band top and 1.74 eV below the conduction-band bottom. (−1/−2) lies 3.24 eV above the valence-band top and 1.45 eV below the conduction-band bottom. No positive state was found to be stable in the gap.", "Counting from the valence-band top, the study from r²SCAN's energies, in the same gap, has (0/−1) at 2.74 eV; (−1/−2) at 3.34 eV.", "At a charge of −2, it has 1 Mg at 1.94 Å and 3 Ba at 2.42 to 2.48 Å, and one O atom has moved 0.7 Å away from it. At a charge of −1, with one unpaired electron and 60% of the atoms' spin on one O, it has 2 Mg at 2.26 Å, 2 O at 2.34 Å and 4 Ba at 2.48 to 3.25 Å. At a charge of 0, it has 1 O at 1.52 Å.", "At a charge of 0, HSE06 leaves a force of 1.1 eV/Å, net of any in the perfect cell, on an atom, so that state might gain up to some tenths of an eV by relaxing.", "No run was made at a positive charge, since the search stops where PBEsol shows no level of the defect's own for more holes, so such a state isn't ruled out.", "HSE06 often makes so wide a gap too narrow, by a few tenths of an eV or, in the widest, by over 2 eV, so levels may lie further from one edge or both than is given, and one just inside the true gap may be missed.", "The remaining notes are on the crystal's structure and ground state.", "The crystal's relaxation began in space group Pnma with 16 atoms in the primitive cell, and ended within 0.03 Å of the higher symmetry of space group Cmcm.", "Another structure of this formula, one from the Materials Project in space group P3_121, lies 17 meV per atom below the crystal."], "on_the_method": {"known_error": "This sort of defect wasn't checked systematically, but donors' levels deeper than 0.1 eV were 0.3 eV from measured ones on average, and anion vacancies' 0.5 eV."}}, "run_times": {"this_property": ["Our DFT code, r²SCAN single point (8 atoms, 80 k-points): 7 s on 4 vCPUs (Intel Xeon).", "Our DFT code, HSE06 single point with band energies (8 atoms, 48 k-points, bands at 1 k-point): 15 s on 16 vCPUs (Intel Xeon).", "Our DFT code, r²SCAN single point with band energies (8 atoms, 162 k-points, bands at 4 k-points): 9 s on 4 vCPUs (Intel Xeon).", "Our DFT code, r²SCAN DFPT Γ-point phonons, permittivity and Born charges with their ground state (8 atoms, 80 k-points, further k-points of its own for the field's response): 12 s on 16 vCPUs (AMD EPYC).", "pydefect, finite-size charge corrections, 8 runs: 1 to 3 s each on 4 vCPUs (AMD EPYC), summing to 16 s.", "Its runs, timed or not, include those on the perfect crystal, and the semilocal search for the defect's structures."]}}